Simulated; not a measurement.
{"formula": "Ba2Cu3", "space_group": "R-3m", "property": "electric field gradients and quadrupole couplings", "method": {"name": "r²SCAN", "program": "dft", "known_error": "In our tests on 74 crystals, 83 quadrupole couplings of various elements lay typically 10% from the measured ones, and within 25% four times in five, though small ones can be far off."}, "notes": ["The gradients are for atoms at rest. Vzz is the tensor's principal value of largest size. A coupling is the size of eQVzz/h, for the isotope's tabulated quadrupole moment Q (Stone, IAEA, INDC(NDS)-0833, 2021). A site's number counts its element's sites in the structure's order."], "caution": "Some of these results are doubtful; see the notes after them.", "values": {"sites": {"Ba": {"Vzz_1e21_V_per_m2": -4.39, "asymmetry": 0.0, "isotope": "137Ba", "quadrupole_coupling_size_MHz": 25.0, "highest_NQR_line_MHz": 12.5}, "Cu1": {"Vzz_1e21_V_per_m2": 1.0, "asymmetry": 0.0, "Vzz_axis": "along c", "isotope": "63Cu", "quadrupole_coupling_size_MHz": 5.33, "highest_NQR_line_MHz": 2.67}, "Cu2": {"Vzz_1e21_V_per_m2": 4.65, "asymmetry": 0.0, "Vzz_axis": "along c", "isotope": "63Cu", "quadrupole_coupling_size_MHz": 24.7, "highest_NQR_line_MHz": 12.4}}}, "structure": {"cell": {"a": 4.447, "c": 25.15}, "sites": [["Ba", "6c", 0, 0, 0.4146], ["Cu", "3a", 0, 0, 0], ["Cu", "6c", 0, 0, 0.1666]], "relaxed_in": "r²SCAN", "starting_structure": "a calculated one from the Alexandria database"}, "ground_state": {"method": "r²SCAN", "program": "dft", "energy_above_hull_meV_per_atom": 116, "magnetic_order": "none"}, "notes_on_the_results": {"notes": ["By Löwdin's projections, Cu1's d orbitals hold 9.82 electrons, and dxy + dx²−y² − (dxz + dyz)/2 − dz² is +0.01, with z along the axis of Vzz; Cu2's d orbitals hold 9.80 electrons, and dxy + dx²−y² − (dxz + dyz)/2 − dz² is 0.00, with z along the axis of Vzz. These counts move charge from anions to cations, so they compare only between sites with like neighbours, and to about 0.03 electron. A positive imbalance makes Vzz more positive, but uneven p orbitals, which aren't counted, often outweigh it.", "At Ba, a coarser mesh of k-points may change the gradient by up to a quarter, or by 0.04 × 10²¹ V/m² where it is small."]}, "run_times": {"this_property": ["r²SCAN single point with electric field gradients (5 atoms, 2,916 k-points): 16 s on 16 vCPUs (AMD EPYC).", "r²SCAN single point with electric field gradients (5 atoms, 1,372 k-points): 18 s on 4 vCPUs (AMD EPYC).", "r²SCAN single point (5 atoms, 722 k-points): 16 s on 4 vCPUs (AMD EPYC).", "Together these used 6.5 vCPU-minutes."]}}